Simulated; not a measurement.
{"property": "adsorption energy", "adsorbate": "Ru(EtCp)2", "adsorbate_name": "bis(ethylcyclopentadienyl)ruthenium", "adsorbate_formula": "C14H18Ru", "surface": "bare monoclinic HfO₂(-111)", "series": ["Adsorption of compounds of Ru on bare monoclinic HfO₂(-111), changing the ligands", "Adsorption of Ru(EtCp)2 on bare oxides, changing the oxide", "Adsorption of Ru(EtCp)2 on monoclinic HfO₂(-111), changing how the surface is ended"], "definition": "The energy of the slab with one adsorbate, less those of the relaxed clean slab and the free adsorbate, so that a negative one means binding. It has no zero-point, thermal or spin–orbit term.", "method": "Plane-wave PAW DFT, with a dipole correction and Gaussian smearing of 0.01 eV, extrapolated to none. r²SCAN+rVV10 relaxed the slabs at a cutoff of 570 eV with the Γ point. rev-vdW-DF2, RPBE-D3, HSE06-D3 and ωB97M-V are self-consistent single points on those structures, at 510 eV (570 for ωB97M-V). D3 is the dftd3 library's, with zero damping for RPBE and Becke–Johnson damping for HSE06. The free adsorbate is in a box, at Γ, relaxed from a conformer that the learned potential OrbMol chose. The DFT code's cutoffs are the middle of a smooth edge, and its single points have its search for lower electronic states. The slab's runs have no spin, and that with the adsorbate was tested for a magnetic state.", "slab": "The slab was cut from the bulk crystal, with 3 trilayers, of which the lowest is held. Its back is bare and relaxed. Its cell has 72 O and 36 Hf, and one adsorbate on one side, which is 0.76 per nm².", "search": "The learned potential PET-MAD with D3 and another learned potential proposed poses from 240 starts and 48 further moves. DFT took a few steps in 14 trials, and went on to relax 4. The search was for the whole molecule, and didn't look for its reactions, whose products may lie much lower. A further search with PET-MAD, from 80 more starts, let the molecule's ligands slip on its metal, and DFT's trials include its best whole poses. Starts were put in contact, so a barrier may lie between the gas and a structure here.", "known_errors": "Against 25 measured energies of small molecules on bare MgO, TiO₂ and ZnO, r²SCAN+rVV10 passed our check. It missed them by 0.12 eV on average (20% of their mean), always binding too strongly, and changes between like cases by 0.08 eV (23%). The other methods' errors in the energies were 9% in rev-vdW-DF2, 17% in RPBE-D3, 24% in HSE06-D3 and 19% in ωB97M-V. None of those adsorbates had Ru, so this case counts as unchecked. In 76 adsorptions of molecules on silicon and, less often, its oxide and nitride, mostly weak ones, the mean differences from our values corrected to CCSD(T) were 8% (0.05 eV) for r²SCAN+rVV10, 10% for rev-vdW-DF2, 12% for ωB97M-V, 15% for RPBE-D3 and 17% for HSE06-D3. In 70 random cases, two searches that were at least as thorough as this one differed by over 0.05 eV in five (by up to 1.2 eV, or about 50%), and in a sixth only one of them found a minimum with the molecule whole. So a lower structure is missed in a few per cent or more. In 25 cases, 1.3 to 2 times the area moved the energy by 0.02 eV on average (1%), and 0.19 at most. In 27 cases on nine crystalline faces, a slab half as thick again moved it by 0.01 eV on average (1%) and 0.08 at most, but on rutile TiO₂(110) the thickness moved it by up to 0.3 eV (12%).", "notes": ["Relaxed again without the slab, the molecule ended 0.01 eV below its first form in r²SCAN+rVV10, and the energies count from that lower one, which needn't be the lower in the other functionals."], "adsorption_energy_eV": {"r²SCAN+rVV10": -1.26, "rev-vdW-DF2": -0.95, "RPBE-D3": -1.0, "HSE06-D3": -1.42, "ωB97M-V": -1.35}, "agreement": "The 5 functionals agree on the sign. They span 0.47 eV, or 37% of r²SCAN+rVV10's value.", "log10_of_the_desorption_rate_per_s": {"about": "Only an estimate, which takes the binding energy for the barrier. Its prefactor of 1e16 per second is assumed, and could be off by two or three powers of ten. Each 0.1 eV of error in the energy is about another, and r²SCAN+rVV10 mostly binds too strongly, so the true rate is probably higher, and may lie outside the range. A reaction may come first.", "150 °C": {"r²SCAN+rVV10": 1, "range_over_the_functionals": [-1, 5]}, "300 °C": {"r²SCAN+rVV10": 5, "range_over_the_functionals": [4, 8]}}, "in_r²SCAN+rVV10": {"geometry": {"about": "A bond here is a distance within 0.4 Å of the sum of two covalent radii, or 0.3 Å with H.", "binding": "1 of its C is bonded to 1 Hf of the surface.", "bonds_to_the_surface": {"adsorbate C (which had bonds to 2 C, 1 H and 1 Ru) to surface Hf (which had bonds to 6 O)": {"ang": [2.91], "bond_index_ICOBI": [0.07]}}, "height_of_its_lowest_C_over_the_outermost_O_ang": 1.4, "its_most_changed_bonds_free_and_adsorbed_ang": {"Ru–C": [[2.179, 2.212], [2.175, 2.142], [2.178, 2.155], [2.18, 2.203]], "C–C": [[1.428, 1.448], [1.428, 1.433], [1.433, 1.437], [1.433, 1.43]], "C–H": [[1.097, 1.108], [1.08, 1.089], [1.091, 1.096], [1.079, 1.077]]}, "largest_move_in_the_slab_but_for_H_ang": {"O": 0.21}, "shortest_distance_to_its_periodic_images_ang": 4.04}, "parts_of_the_energy_eV": {"straining_the_slab": 0.19, "straining_the_adsorbate": 0.08, "between_its_periodic_images_without_the_slab": -0.01, "joining_the_two_in_those_shapes": -1.52}, "rVV10's_term_within_the_whole_eV": -0.78, "bader_charges_e": {"net_on_the_adsorbate's_atoms": 0.04, "at_its_closest_bonds_before_and_after": {"adsorbate C (which had bonds to 2 C, 1 H and 1 Ru)": [-0.12, -0.23], "surface Hf (which had bonds to 6 O)": [2.69, 2.69]}}, "dipole_of_the_free_adsorbate_debye": 0.44, "shift_of_the_vacuum_level_on_adsorption_eV": -0.76, "other_relaxed_structures": [{"binding": "1 of its C is bonded to 1 Hf of the surface.", "closest_bonds": ["adsorbate C (which had bonds to 2 C, 1 H and 1 Ru) to surface Hf (which had bonds to 6 O), 2.69 Å"], "energy_from_the_same_zero_eV": -1.2}, {"binding": "Its C is near enough to the surface's Hf for a long or partial bond.", "closest_bonds": ["adsorbate C (which had bonds to 2 C, 1 H and 1 Ru) to surface Hf (which had bonds to 6 O), 3.11 Å"], "energy_from_the_same_zero_eV": -1.13}], "structure": {"about": "In Å, from the slab's nearest atom, with z along the outward normal.", "cell_ang": [[11.87, 0.0, 0.0], [-4.945, 11.033, 0.0], [0.0, 0.0, 33.0]], "adsorbate": ["Ru 1.55 2.95 3.44", "C 3.42 3.60 2.45", "C 3.07 2.28 2.03", "C 3.97 1.08 2.08", "C 4.77 0.94 3.37", "C 1.78 2.34 1.40", "C 1.35 3.72 1.44", "C 2.36 4.49 2.09", "H 4.34 3.88 2.94", "H 3.38 0.18 1.89", "H 4.70 1.19 1.26", "H 5.42 1.80 3.53", "H 5.39 0.04 3.34", "H 4.10 0.86 4.23", "H 1.23 1.49 1.01", "H 0.39 4.11 1.12", "H 2.32 5.56 2.26", "C -0.31 3.18 4.53", "C -0.06 1.78 4.30", "C -0.91 0.81 3.55", "C -1.75 1.44 2.44", "C 1.17 1.47 4.98", "C 1.67 2.66 5.60", "C 0.75 3.71 5.32", "H -1.16 3.73 4.15", "H -0.27 0.04 3.11", "H -1.57 0.30 4.26", "H -1.11 1.97 1.74", "H -2.49 2.15 2.82", "H -2.31 0.66 1.91", "H 1.63 0.49 5.00", "H 2.57 2.74 6.18", "H 0.84 4.74 5.65"], "nearest_atoms_of_the_slab": ["O 0.00 0.00 0.00", "O 0.50 4.88 -1.27", "Hf 4.13 0.61 -1.17", "O 2.92 -0.94 -0.46", "O 3.64 2.66 -0.72", "O -0.28 2.55 -0.98", "O -2.69 2.77 -0.46", "O 6.15 1.18 -1.17", "Hf -1.53 0.87 -0.90", "Hf 1.67 3.08 -1.41", "O -2.75 -1.01 -0.54", "Hf -1.50 4.30 -1.21", "O 2.07 1.08 -1.93", "O 3.59 6.45 -0.46", "O 6.25 3.67 0.00", "O 5.37 -1.14 -0.91", "O 0.64 7.32 -0.01", "Hf 1.07 -0.83 -1.45", "Hf 4.74 4.55 -0.92", "O -2.08 6.35 -0.56", "Hf 1.73 6.53 -1.45"]}}, "orbital_levels_from_the_vacuum_eV": {"about": "A thin slab's edges differ from a thick crystal's, and may be those of either face. An empty level within 1.2 eV of the vacuum is left out.", "r²SCAN+rVV10": {"clean_slab_over_the_whole_zone": {"highest_filled": -6.84, "lowest_empty": -2.36}, "free_adsorbate": {"highest_filled": -4.72}, "clean_slab_on_the_mesh": {"highest_filled": -6.86, "lowest_empty": -2.3}, "with_the_adsorbate_on_the_mesh": {"highest_filled": -5.0, "lowest_empty": -1.57, "shares_of_those_on_the_adsorbate": [0.99, 0.06]}}, "HSE06": {"clean_slab_over_the_whole_zone": {"highest_filled": -7.52, "lowest_empty": -1.91}, "free_adsorbate": {"highest_filled": -5.5}, "with_the_adsorbate_on_the_mesh": {"highest_filled": -5.77, "shares_of_those_on_the_adsorbate": [0.99]}}}, "runs_below": "They are those on the slab with its adsorbate, and any that ran out of memory. The references' had like inputs, and are left out with their warnings. The first steps were stopped after six on purpose, which the DFT code can call a failure.", "run_times": ["run in the DFT code that needed more memory, 5 runs: 72 to 426 s each on 8 vCPUs (AMD EPYC).", "relaxations with a learned potential, and not DFT (141 atoms): 95 s on one shared H100.", "search for poses with the learned potential PET-MAD-S 1.6.0 and D3, 2 runs (141 atoms): 1,952 to 2,084 s each on 16 vCPUs (AMD EPYC).", "r²SCAN+rVV10 first steps from several poses in the DFT code, 4 runs (141 atoms): 466 to 1,103 s each on 8 vCPUs (AMD EPYC).", "r²SCAN+rVV10 relaxation, 6 runs (141 atoms): 328 to 888 s each on 8 vCPUs (AMD EPYC, Intel Xeon).", "r²SCAN+rVV10 single point, 3 runs (141 atoms): 281 to 316 s each on 16 vCPUs (AMD EPYC).", "rev-vdW-DF2 and RPBE single points (141 atoms): 97 s on 8 vCPUs (AMD EPYC).", "HSE06 single point (141 atoms): 22 s on one H200.", "ωB97M-V single point (141 atoms): 39 s on one H200."]}